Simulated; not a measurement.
{"formula": "Cs5TlBr6", "space_group": "C2/m", "property": "relaxed structure and formation energy", "method": {"name": "r²SCAN+rVV10", "program": "our DFT code"}, "notes": ["A learned potential took the relaxation's first steps, and DFT finished it. No distortion of lower symmetry was looked for, except any that an order of spins or orbitals brings, so the crystal may be unstable against one.", "The values with spin–orbit coupling rest on a further run, with no atom moved. All the others leave it out. In our tests on six compounds, our DFT code and VASP differed by 0.01 eV per atom on average in the coupling's effect on the formation energy.", "The hull is built from a list of measured and predicted phases of these elements, in the same method. Most of those were relaxed by a learned potential and then loosely by DFT, which in a few left the potential's cell as it was.", "Without spin–orbit coupling, which lowers free atoms of Tl, Pb, Bi and Po, the cohesive energy is too high.", "A label such as Cs1 counts that element's sites, in the structure's order.", "The formation energy is relative to bcc Cs, hcp Tl and solid Br₂.", "Our list of phases has no other structure of this formula, so none was compared.", "Without spin–orbit coupling, the gap in r²SCAN+rVV10 of a halide of Tl or Pb is typically about 10% too narrow.", "With spin–orbit coupling a gap in r²SCAN+rVV10 is usually too narrow, so it needn't be nearer the real one than the gap without."], "values": {"formation_energy_eV_per_atom": -1.828, "energy_above_hull_meV_per_atom": 47, "cohesive_energy_eV_per_atom": 3.09, "band_gap_eV": 4.66, "gap_is_direct": true, "least_direct_gap_eV": 4.66, "density_g_per_cm3": 4.15, "volume_Å3_per_atom": 44.96, "magnetic_order": "none", "formation_energy_with_spin_orbit_eV_per_atom": -1.812, "band_gap_with_spin_orbit_eV": 4.24, "least_direct_gap_with_spin_orbit_eV": 4.24, "dimensions_of_bonding": 3, "is_polar": false, "nearest_neighbours_Å": {"Tl–Br": 3.4, "Cs–Br": 3.55}, "neighbours": {"Cs1": "6 Br (4 at 3.55 and 2 at 3.70 Å) [CsBr₆ octahedron, angles 85 to 95°]", "Cs2": "6 Br (2 at 3.55, 2 at 3.57 and 2 at 3.67 Å) [CsBr₆ octahedron, angles 84 to 93°]", "Cs3": "6 Br (2 at 3.57 and 4 at 3.58 Å) [CsBr₆ octahedron, angles 84 to 93°]", "Tl": "6 Br (4 at 3.40 and 2 at 3.41 Å) [TlBr₆ octahedron]", "Br1": "1 Tl at 3.41 Å and 5 Cs (2 at 3.57, 2 at 3.58 and 1 at 3.70 Å)", "Br2": "1 Tl at 3.40 Å and 5 Cs at 3.55 to 3.67 Å"}, "lowest_mixture_of_other_formulas": [{"formula": "CsBr", "space_group": "Pm-3m", "share_of_atoms": 0.833, "formation_energy_eV_per_atom": -2.06, "structure_is_from": "the Materials Project"}, {"formula": "TlBr", "space_group": "Pm-3m", "share_of_atoms": 0.167, "formation_energy_eV_per_atom": -0.954, "structure_is_from": "the Materials Project"}], "energy_above_that_mixture_meV_per_atom": 47}, "structure": {"cell": {"a": 8.716, "b": 15.089, "c": 8.706, "beta": 109.54}, "sites": [["Cs", "2a", 0, 0, 0], ["Cs", "4g", 0, 0.3295, 0], ["Cs", "4h", 0, 0.1654, 0.5], ["Tl", "2d", 0, 0.5, 0.5], ["Br", "4i", 0.2645, 0, 0.744], ["Br", "8j", 0.2384, 0.341, 0.7398]], "relaxed_in": "r²SCAN+rVV10", "before_relaxation": {"source": "a calculated one from the Alexandria database", "space_group": "C2/m", "cell": {"a": 8.925, "b": 15.443, "c": 8.907, "beta": 109.52}, "sites": [["Cs", "2a", 0, 0, 0], ["Cs", "4g", 0, 0.3328, 0], ["Cs", "4h", 0, 0.1668, 0.5], ["Tl", "2d", 0, 0.5, 0.5], ["Br", "4i", 0.2617, 0, 0.7408], ["Br", "8j", 0.2408, 0.3402, 0.7428]]}}, "notes_on_the_results": {"notes": ["The relaxed crystal is itself among the listed phases, one from Alexandria.", "No moments survive from a start with parallel spins.", "The band gap is direct, at the zone-boundary point k = (0, 0, 0.5). Here k is in the reciprocal axes of the conventional cell."], "on_the_method": {"known_error": "On compounds with a large volume per atom in our tests, it missed measured formation enthalpies by 0.06 eV per atom and volumes by 1.7% on average. Its competing phases and elements may have used any of our builds. Put on one zero, their energies agreed within 0.13 meV per atom in nine of ten, but about one magnetic run in fifty ended in another state."}}, "run_times": {"relaxation_and_ground_state": ["The learned potential PET-MAD, first guess at the structure, which DFT may not use (12 atoms): 20 s on 4 vCPUs (AMD EPYC).", "Our DFT code, r²SCAN+rVV10 single point (12 atoms, 3×3×3 k-mesh, spin-polarised): 6 s on 16 vCPUs (Intel Xeon).", "Our DFT code, r²SCAN+rVV10 single point (12 atoms, 18 k-points): 19 s on 4 vCPUs (Intel Xeon).", "Our DFT code, r²SCAN+rVV10 relaxation, 2 runs (12 atoms): 14 s (80 k-points, 2 steps) and 15 s (3×3×3 k-mesh, 5 steps) on 16 vCPUs (Intel Xeon).", "Our DFT code, r²SCAN+rVV10 single point with band energies, 3 runs (12 atoms, 3×3×3 k-mesh): from 9 s (bands at 17 k-points) to 30 s (bands at 77 k-points) on 16 vCPUs (Intel Xeon), summing to 58 s.", "Our DFT code, r²SCAN+rVV10+SOC single point with band energies, 2 runs (12 atoms, 18 k-points): 16 s (bands at 12 k-points) and 31 s (with a search for the band edges over many further k-points) on 16 vCPUs (Intel Xeon).", "Together these used 40 vCPU-minutes."]}}